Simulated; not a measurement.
{"layers_of": "Al", "formula": "Al", "series": "Only the coverage changes.", "face": "θ-CuAl₂(001)", "about": "Part of a network of reactions for the thermal atomic layer deposition of CuAl2 on itself. The slab was cut from the crystal at rev-vdW-DF2's lattice (a = 6.044, c = 4.870 Å), and is 7.1 Å thick, with its lowest 55% of atoms held and Al outermost. In rev-vdW-DF2 it had the lowest surface energy of 29 endings of 9 low-index faces that aren't polar, each in its smallest cell, at chemical potentials midway between those of the film's equilibria with its two neighbouring solids. In rev-vdW-DF2's tests of this slab with Cl, CO and an adatom, a finer k-mesh than the energies' moved an energy of adsorption by up to 0.07 eV (5.8%), a wider cell (where the site was the same) by 0.02 eV (1.8%), and more held layers by 0.10 eV (8.0%), where the percentages are of those energies' mean size. The film is taken to be this form of the crystal, though it may grow in another, or be amorphous.", "method": "Plane-wave PAW DFT in our DFT code. rev-vdW-DF2 made the structures and vibrations, from starts that learned potentials proposed, and r²SCAN+rVV10, optB88-vdW and RPBE are single points on those structures. optB88-vdW is close kin to rev-vdW-DF2, so their agreement shows little. RPBE has no dispersion, so it binds large fragments too weakly, to the slab and to each other. A star marks what is adsorbed. Energies are electronic, with no zero-point energy unless they say so. PET-MAD ran with D3 dispersion. The slab is Al64Cu24, with its lowest 48 atoms held, in a cell of 1.46 nm² by 22.5 Å, with a dipole correction. Its k-mesh is 3×3 for structures and 3×3 for energies, which are extrapolated from a Gaussian smearing of 0.2 eV. Each energy had a search for lower electronic states. rev-vdW-DF2's also tested for a magnet, and the other methods have spin only where it found one. Each layer is the lowest that was found with every copy whole and touching the slab, and with no atom of the slab over about 1.8 Å from its site. It has to repeat with the cell, so an order that doesn't fit is missed. Copies may not come within bonding distance, of about 1.25 single bonds, except by metal, Si or B atoms, or as bare P. Nothing here tests a layer against breaking up, or against a compound of the film.", "known_errors": ["Against 9 binding energies of H, O and small molecules on Ru, Rh and Ir, derived from measurements, the mean absolute error was 0.33 eV (29% of the mean size) in rev-vdW-DF2, 0.49 (43%) in r²SCAN+rVV10, 0.33 (29%) in optB88-vdW and 0.29 (25%) in RPBE. In rev-vdW-DF2, all of them were too strong. RPBE's error is mostly that of NH₃ and two alkanes, which it binds too weakly or not at all. In rev-vdW-DF2, 7 differences between them of over 0.2 eV (0.61 on average) were 25% off, and 100% had the right sign. So rev-vdW-DF2 missed our pass mark (0.2 eV and 25%, with differences under 50% off and 85% right in sign). Trends between faces are barely tested. No measured case had a halogen, a precursor or a large ligand, or was on Mo or a compound.", "Against the 7 densest layers seen in vacuum on Ru and Rh, the mean absolute error was 0.10 of a layer (17% of the mean size) in rev-vdW-DF2, 0.14 (23%) in r²SCAN+rVV10, 0.10 (17%) in optB88-vdW and 0.08 (14%) in RPBE. Ours end where one more molecule binds by under 30 kT, partly at assumed temperatures, and Cl's and Br's were 56% and 31% too dense in rev-vdW-DF2, though slow sticking may limit the measured ones. Against 2 measured falls of binding with coverage on Ru, the mean absolute error was 0.18 eV (41% of the mean size) in rev-vdW-DF2, 0.15 (34%) in r²SCAN+rVV10, 0.18 (40%) in optB88-vdW and 0.07 (16%) in RPBE. So rev-vdW-DF2 met our pass mark (20% in the layers, and 0.2 eV and 50% in the falls). No measured case was of a large ligand, or on Mo or a compound.", "For 42 random fragments and faces, a search twice as long from another seed differed by 0.010 eV a copy on average over 216 counts (4% of their mean change with coverage), and 0.24 at worst, where no atom of the slab had moved by over 0.8 Å. Where one had, it was 0.037 eV a copy on average over 69 counts (11% of their mean change with coverage), and 0.23 at worst.", "In 54 random cases with no spin in the narrower cells, VASP's r²SCAN+rVV10 gave the changes in a copy's mean energy with coverage within 0.011 eV of this program's on average (2.4% of their mean size), and 0.05 eV at worst."], "search": "At each count the learned potential PET-MAD began 64 to 96 relaxations, of ordered and random arrangements and of changes to the lowest. Another learned potential also ranked the lowest, with short anneals. DFT relaxed up to 7 of each count, and a lower one may exist.", "reaction": "Al(solid) → Al*", "how_to_read": "A further copy's energy is the mean for those added since the row before. Structures have z from the clean slab's highest atom. Only the last listed copy vibrates, with everything else still, and it needn't be a typical one.", "clean_face_in_rev-vdW-DF2": {"sides_Å": [[12.09, 0.0], [0.0, 12.09]], "repeats_of_its_smallest_cell": 4, "work_function_eV": 4.06, "highest_atoms_Å": "Al 0.95 2.08 -2.29; Al 0.95 8.12 -2.29; Al 6.99 2.08 -2.29; Al 6.99 8.12 -2.29; Al 2.08 5.10 -2.29; Al 2.08 11.14 -2.29; Al 8.12 5.10 -2.29; Al 8.12 11.14 -2.29; Al 3.97 0.94 -2.29; Al 3.97 6.99 -2.29; Al 10.01 0.95 -2.29; Al 10.01 6.99 -2.29; Al 5.10 3.97 -2.29; Al 5.10 10.01 -2.29; Al 11.14 3.97 -2.29; Al 11.14 10.01 -2.29; Cu 3.02 3.02 -0.98; Cu 3.02 9.07 -0.98; Cu 9.07 3.02 -0.98; Cu 9.07 9.07 -0.98; Cu 0.00 0.00 -0.98; Cu 0.00 6.04 -0.98; Cu 6.05 0.00 -0.98; Cu 6.04 6.05 -0.98; Al 3.95 5.12 0.00; Al 3.95 11.16 0.00; Al 9.99 5.12 0.00; Al 9.99 11.16 0.00; Al 5.12 2.09 0.00; Al 5.12 8.14 0.00; Al 11.16 2.09 0.00; Al 11.16 8.14 0.00; Al 0.93 3.95 0.00; Al 0.92 9.99 0.00; Al 6.97 3.95 0.00; Al 6.97 9.99 0.00; Al 2.10 0.93 0.00; Al 2.10 6.97 0.00; Al 8.14 0.93 0.00; Al 8.14 6.97 0.00"}, "layers": [{"copies": 1, "per_nm²": 0.7, "each_further_copy_eV": {"rev-vdW-DF2": 0.06, "r²SCAN+rVV10": 0.16, "optB88-vdW": 0.0, "RPBE": 0.04, "range": "0.16 eV, of values near zero (0.16 eV without RPBE)", "signs": "too near zero to tell"}, "in_rev-vdW-DF2": {"copies_by_their_bonds": {"Al to 4 Al and 1 Cu": 1}, "bonds_to_the_slab_Å": {"Al–Al": "2.70", "Al–Cu": "2.69"}, "mean_bader_charge_e": 0.09, "work_function_eV": 4.2, "largest_move_of_a_slab_atom_Å": 0.18, "the_last_copy's_wavenumbers_cm-1": "186 186 203", "structure_Å": "Al 9.07 3.02 1.63"}}, {"copies": 4, "per_nm²": 2.7, "each_further_copy_eV": {"rev-vdW-DF2": 0.11, "r²SCAN+rVV10": 0.18, "optB88-vdW": 0.07, "RPBE": 0.12, "range": "0.11 eV, 92% of their mean size (0.11 eV without RPBE)", "signs": "agree"}, "mean_of_all_copies_eV": {"rev-vdW-DF2": 0.1, "r²SCAN+rVV10": 0.18, "optB88-vdW": 0.06, "RPBE": 0.1}, "in_rev-vdW-DF2": {"copies_by_their_bonds": {"Al to 4 Al and 1 Cu": 3, "Al to 3 Al": 1}, "bonds_to_the_slab_Å": {"Al–Al": "2.68 to 3.08", "Al–Cu": "2.66 to 2.68"}, "to_the_nearest_other_copy_Å": "2.71 to 3.27", "contacts_of_bonding_length_between_copies": {"Al–Al": 2}, "mean_bader_charge_e": 0.13, "work_function_eV": 4.35, "largest_move_of_a_slab_atom_Å": 0.31, "the_last_copy_is_bonded": "Al to 3 Al", "the_last_copy's_wavenumbers_cm-1": "94 181 205", "structure_Å": "Al 9.09 3.19 1.61; Al 6.00 0.02 1.66; Al 6.09 5.90 1.63; Al 6.49 2.72 2.23"}}, {"copies": 8, "per_nm²": 5.5, "each_further_copy_eV": {"rev-vdW-DF2": 0.01, "r²SCAN+rVV10": 0.02, "optB88-vdW": -0.02, "RPBE": 0.05, "range": "0.07 eV, of values near zero (0.04 eV without RPBE)", "signs": "too near zero to tell"}, "mean_of_all_copies_eV": {"rev-vdW-DF2": 0.06, "r²SCAN+rVV10": 0.1, "optB88-vdW": 0.02, "RPBE": 0.07}, "in_rev-vdW-DF2": {"copies_by_their_bonds": {"Al to 4 Al and 1 Cu": 5, "Al to 3 Al": 3}, "bonds_to_the_slab_Å": {"Al–Al": "2.62 to 2.96", "Al–Cu": "2.63 to 2.69"}, "to_the_nearest_other_copy_Å": "2.53 to 4.01", "contacts_of_bonding_length_between_copies": {"Al–Al": 7}, "work_function_eV": 4.29, "largest_move_of_a_slab_atom_Å": 0.27, "the_last_copy_is_bonded": "Al to 4 Al and 1 Cu", "the_last_copy's_wavenumbers_cm-1": "164 166 192", "structure_Å": "Al 5.21 3.97 2.34; Al 6.13 6.33 1.63; Al 2.80 3.03 1.63; Al 3.57 0.53 2.21; Al 7.00 2.18 2.36; Al 6.09 11.89 1.63; Al 9.34 3.11 1.62; Al 9.02 9.15 1.66"}}, {"copies": 12, "per_nm²": 8.2, "each_further_copy_eV": {"rev-vdW-DF2": -0.07, "r²SCAN+rVV10": -0.09, "optB88-vdW": -0.09, "RPBE": -0.07, "range": "0.02 eV, of values near zero (0.02 eV without RPBE)", "signs": "agree"}, "mean_of_all_copies_eV": {"rev-vdW-DF2": 0.01, "r²SCAN+rVV10": 0.04, "optB88-vdW": -0.02, "RPBE": 0.03}, "in_rev-vdW-DF2": {"copies_by_their_bonds": {"Al to 4 Al and 1 Cu": 5, "Al to 3 Al": 4, "Al to 2 Al": 2, "Al to 3 Al and 1 Cu": 1}, "bonds_to_the_slab_Å": {"Al–Al": "2.60 to 3.13", "Al–Cu": "2.62 to 2.77"}, "to_the_nearest_other_copy_Å": "2.57 to 2.77", "contacts_of_bonding_length_between_copies": {"Al–Al": 18}, "mean_bader_charge_e": 0.08, "work_function_eV": 4.28, "largest_move_of_a_slab_atom_Å": 0.3, "the_last_copy_is_bonded": "Al to 3 Al", "the_last_copy's_wavenumbers_cm-1": "119 204 260", "structure_Å": "Al 2.20 11.33 2.33; Al -0.20 0.10 1.63; Al 9.21 0.28 2.38; Al 9.33 3.03 1.65; Al 2.87 3.12 1.62; Al 5.81 8.99 2.29; Al 3.10 8.88 1.68; Al 4.16 0.91 2.40; Al 6.39 11.64 1.77; Al 5.34 3.92 2.29; Al 6.21 6.33 1.64; Al 7.05 2.00 2.55"}}, {"copies": 16, "per_nm²": 10.9, "each_further_copy_eV": {"rev-vdW-DF2": -0.08, "r²SCAN+rVV10": -0.03, "optB88-vdW": -0.1, "RPBE": -0.02, "range": "0.08 eV, of values near zero (0.07 eV without RPBE)", "signs": "too near zero to tell"}, "mean_of_all_copies_eV": {"rev-vdW-DF2": -0.01, "r²SCAN+rVV10": 0.02, "optB88-vdW": -0.04, "RPBE": 0.01}, "in_rev-vdW-DF2": {"copies_by_their_bonds": {"Al to 4 Al and 1 Cu": 8, "Al to 2 Al": 4, "Al to 1 Al": 2, "Al to 3 Al": 2}, "bonds_to_the_slab_Å": {"Al–Al": "2.66 to 3.13", "Al–Cu": "2.64 to 2.81"}, "to_the_nearest_other_copy_Å": "2.59 to 2.86", "contacts_of_bonding_length_between_copies": {"Al–Al": 25}, "mean_bader_charge_e": 0.13, "work_function_eV": 4.33, "largest_move_of_a_slab_atom_Å": 0.31, "the_last_copy_is_bonded": "Al to 4 Al and 1 Cu", "the_last_copy's_wavenumbers_cm-1": "156 182 238", "structure_Å": "Al 10.52 7.82 3.02; Al 5.69 3.53 2.31; Al 12.25 -0.29 1.74; Al 2.99 0.18 2.32; Al 9.63 0.33 2.32; Al 0.74 8.70 2.27; Al -0.02 5.97 1.67; Al 9.06 3.11 1.64; Al 5.73 -0.42 1.73; Al 7.26 1.44 2.82; Al 3.30 9.43 1.79; Al 3.05 3.01 1.74; Al 6.09 8.92 2.33; Al 9.06 5.74 2.31; Al 8.84 9.38 1.69; Al 6.27 6.10 1.74"}}, {"copies": 20, "per_nm²": 13.7, "each_further_copy_eV": {"rev-vdW-DF2": -0.02, "r²SCAN+rVV10": -0.02, "optB88-vdW": 0.0, "RPBE": -0.02, "range": "0.02 eV, of values near zero (0.02 eV without RPBE)", "signs": "too near zero to tell"}, "mean_of_all_copies_eV": {"rev-vdW-DF2": -0.01, "r²SCAN+rVV10": 0.01, "optB88-vdW": -0.03, "RPBE": 0.01}, "in_rev-vdW-DF2": {"copies_by_their_bonds": {"Al to 4 Al and 1 Cu": 8, "Al to 2 Al": 6, "Al to 1 Al": 3, "Al to 3 Al": 3}, "bonds_to_the_slab_Å": {"Al–Al": "2.70 to 3.16", "Al–Cu": "2.70 to 2.73"}, "to_the_nearest_other_copy_Å": "2.61 to 2.83", "contacts_of_bonding_length_between_copies": {"Al–Al": 40}, "mean_bader_charge_e": 0.09, "work_function_eV": 4.33, "largest_move_of_a_slab_atom_Å": 0.31, "the_last_copy_is_bonded": "Al to 2 Al", "the_last_copy's_wavenumbers_cm-1": "61 166 190", "structure_Å": "Al -0.29 0.02 1.72; Al -0.32 3.34 2.26; Al 9.10 2.77 1.73; Al 1.45 1.56 3.15; Al 12.06 -3.05 2.49; Al 9.07 12.09 2.32; Al 6.36 8.75 2.26; Al 9.03 9.32 1.73; Al 1.97 11.03 2.75; Al 4.59 -1.57 3.15; Al 6.33 12.07 1.72; Al 9.99 6.96 2.47; Al 8.14 5.12 2.48; Al 5.79 6.08 1.73; Al 4.07 1.05 2.73; Al 3.02 6.04 2.33; Al 15.15 8.78 1.72; Al 0.25 6.01 1.73; Al 2.99 3.31 1.72; Al 6.06 3.05 2.49"}}, {"copies": 21, "per_nm²": 14.4, "each_further_copy_eV": {"rev-vdW-DF2": 0.06, "r²SCAN+rVV10": 0.11, "optB88-vdW": -0.03, "RPBE": 0.06, "range": "0.14 eV, of values near zero (0.14 eV without RPBE)", "signs": "too near zero to tell"}, "mean_of_all_copies_eV": {"rev-vdW-DF2": -0.01, "r²SCAN+rVV10": 0.02, "optB88-vdW": -0.03, "RPBE": 0.01}, "in_rev-vdW-DF2": {"copies_by_their_bonds": {"Al to 4 Al and 1 Cu": 8, "Al to 1 Al": 7, "Al to 2 Al": 6}, "bonds_to_the_slab_Å": {"Al–Al": "2.63 to 3.03", "Al–Cu": "2.63 to 2.73"}, "to_the_nearest_other_copy_Å": "2.64 to 2.82", "contacts_of_bonding_length_between_copies": {"Al–Al": 50}, "mean_bader_charge_e": 0.1, "work_function_eV": 4.34, "largest_move_of_a_slab_atom_Å": 0.35, "the_last_copy_is_bonded": "Al to 2 Al", "the_last_copy's_wavenumbers_cm-1": "117 176 198", "structure_Å": "Al 9.14 2.73 1.68; Al 7.46 4.44 3.05; Al 3.49 0.47 2.32; Al 6.06 9.09 2.30; Al 0.02 3.03 2.30; Al 10.16 4.80 3.11; Al 9.05 12.08 2.40; Al 5.75 6.12 1.68; Al 7.82 7.14 3.11; Al 1.13 8.08 2.86; Al 1.68 10.74 3.08; Al 12.19 5.87 1.66; Al 5.64 2.62 2.44; Al 2.96 3.16 1.73; Al 3.35 9.07 1.71; Al 12.10 12.42 1.71; Al 6.18 -0.06 1.73; Al 11.10 10.20 2.86; Al 8.89 9.17 1.66; Al 10.53 7.51 3.09; Al 3.01 6.03 2.40"}}, {"copies": 22, "per_nm²": 15.1, "each_further_copy_eV": {"rev-vdW-DF2": 0.24, "r²SCAN+rVV10": 0.24, "optB88-vdW": 0.2, "RPBE": 0.26, "range": "0.06 eV, 26% of their mean size (0.04 eV without RPBE)", "signs": "agree"}, "mean_of_all_copies_eV": {"rev-vdW-DF2": 0.0, "r²SCAN+rVV10": 0.03, "optB88-vdW": -0.02, "RPBE": 0.02}, "in_rev-vdW-DF2": {"copies_by_their_bonds": {"Al to 4 Al and 1 Cu": 8, "Al to 1 Al": 7, "Al to 2 Al": 6, "no bond to the slab": 1}, "bonds_to_the_slab_Å": {"Al–Al": "2.62 to 3.14", "Al–Cu": "2.62 to 2.77"}, "to_the_nearest_other_copy_Å": "2.61 to 2.83", "contacts_of_bonding_length_between_copies": {"Al–Al": 55}, "mean_bader_charge_e": 0.09, "work_function_eV": 4.32, "largest_move_of_a_slab_atom_Å": 0.36, "the_last_copy_is_bonded": "Al to 2 Al", "the_last_copy's_wavenumbers_cm-1": "128 163 267", "structure_Å": "Al 3.18 0.23 2.34; Al 9.21 3.22 1.64; Al 6.10 6.35 1.69; Al 8.10 10.90 2.87; Al 1.52 10.46 3.25; Al 7.16 4.26 3.09; Al 4.95 2.08 3.09; Al 10.25 1.11 3.04; Al 0.22 8.35 2.28; Al 10.84 10.57 3.10; Al 12.11 3.02 2.37; Al 5.99 9.08 2.40; Al 11.89 5.78 1.72; Al 9.33 8.76 1.74; Al 2.78 2.96 1.68; Al 9.04 6.06 2.30; Al 5.91 12.03 1.70; Al 4.46 4.69 3.07; Al 3.19 8.86 1.78; Al 0.31 0.21 1.64; Al 7.60 1.54 3.09; Al 2.46 6.24 2.41"}}, {"copies": 23, "per_nm²": 15.7, "each_further_copy_eV": {"rev-vdW-DF2": 0.19, "r²SCAN+rVV10": 0.15, "optB88-vdW": 0.19, "RPBE": 0.18, "range": "0.04 eV, 23% of their mean size (0.04 eV without RPBE)", "signs": "agree"}, "mean_of_all_copies_eV": {"rev-vdW-DF2": 0.01, "r²SCAN+rVV10": 0.03, "optB88-vdW": -0.01, "RPBE": 0.03}, "in_rev-vdW-DF2": {"copies_by_their_bonds": {"Al to 4 Al and 1 Cu": 7, "Al to 1 Al": 6, "Al to 2 Al": 5, "Al to 3 Al": 3, "no bond to the slab": 2}, "bonds_to_the_slab_Å": {"Al–Al": "2.67 to 3.17", "Al–Cu": "2.61 to 2.72"}, "to_the_nearest_other_copy_Å": "2.58 to 2.77", "contacts_of_bonding_length_between_copies": {"Al–Al": 59}, "mean_bader_charge_e": 0.08, "work_function_eV": 4.33, "largest_move_of_a_slab_atom_Å": 0.32, "the_last_copy_is_bonded": "Al to 4 Al and 1 Cu", "the_last_copy's_wavenumbers_cm-1": "180 241 261", "structure_Å": "Al 8.99 3.28 1.73; Al 7.72 13.51 3.35; Al 3.18 2.78 1.69; Al 4.52 7.48 3.07; Al 1.46 4.48 3.06; Al 7.24 7.96 3.01; Al 3.24 12.07 2.46; Al 7.81 10.79 3.02; Al 9.10 6.00 2.37; Al 10.10 0.84 2.33; Al 1.85 7.11 3.15; Al 10.46 10.55 3.49; Al 6.16 5.86 1.64; Al 5.24 10.00 2.59; Al 0.53 11.61 2.23; Al 9.32 8.93 1.64; Al 0.39 2.26 2.31; Al 2.82 9.22 1.70; Al 11.85 6.09 1.66; Al 0.03 8.84 2.28; Al 4.11 4.84 3.14; Al 6.00 3.12 2.28; Al 5.95 12.38 1.64"}}], "denser_layers": "With 24 copies DFT's relaxations left no such layer: a copy rose out of contact with the slab (2 starts); one of the slab's atoms left its site (1 start). So the last row is where the search ended, and a real layer may saturate before or after it.", "unevenness": "In rev-vdW-DF2 these counts lie above patches of a thinner and a denser layer: 4 (0.45 eV a cell), 8 (0.55 eV a cell), 12 (0.31 eV a cell). Either the copies gather into islands, or the cell or the search missed a lower arrangement.", "whether_the_methods_agree_on_further_copies": {"margin_eV": 0.05, "on_each_member's_sign": {"agree": 4, "disagree": 0, "too_close_to_tell": 5}, "on_each_pair's_order": {"agree": 21, "disagree": 0, "too_close_to_tell": 15}}, "run_times": ["a search for a fragment's layers with the learned potential PET-MAD (116 atoms): 3,541 s on 16 vCPUs (AMD EPYC).", "anneals by molecular dynamics, and relaxations with a learned potential, and not DFT, 10 runs (89 to 112 atoms): 89 to 127 s each on one shared H100.", "relaxations with a learned potential, and not DFT, 10 runs (89 to 112 atoms): 1 to 2 s each on one shared H100.", "rev-vdW-DF2 relaxation of a slab in our DFT code, 44 runs (88 to 112 atoms): 45 to 199 s each on 16 vCPUs (AMD EPYC).", "rev-vdW-DF2 single point on a slab in our DFT code, with a search for lower electronic states, 11 runs (88 to 111 atoms): 23 to 253 s each on 16 vCPUs (AMD EPYC).", "r²SCAN+rVV10 single point on a slab in our DFT code, with a search for lower electronic states, 10 runs (88 to 111 atoms): 89 to 147 s each on 16 vCPUs (AMD EPYC).", "optB88-vdW single point on a slab in our DFT code, with a search for lower electronic states, 10 runs (88 to 111 atoms): 29 to 42 s each on 16 vCPUs (AMD EPYC).", "RPBE single point on a slab in our DFT code, with a search for lower electronic states, 10 runs (88 to 111 atoms): 23 to 38 s each on 16 vCPUs (AMD EPYC).", "rev-vdW-DF2 force constants of an adsorbate by finite differences in our DFT code, 9 runs (89 to 111 atoms): 96 to 152 s each on 16 vCPUs (AMD EPYC)."]}